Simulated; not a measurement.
{"formula": "ZrCrCo", "space_group": "Amm2", "property": "magnetic ground state among collinear orders", "method": {"name": "r²SCAN", "program": "dft", "known_error": "On metals of V to Ni other than oxides and halides in our tests, it told rightly whether a magnet has a net moment or is an antiferromagnet in 82 of 96, made strong magnets' net moments 14% too large on average, and gave moments to 13 of 22 that have no magnetic order. Its competing phases and elements may have used any of our builds. Put on one zero, their energies agreed within 0.13 meV per atom in nine of ten, but about one magnetic run in fifty ended in another state."}, "notes": ["The moments are spins alone, and a site's is that within a sphere whose radius is about 0.4 of its atom's shortest bond.", "A label such as Zr1 counts that element's sites, in the structure's order.", "Moments that are too large can reverse the polarisation's sign, as they do in iron.", "r²SCAN puts the magnetic metals Cr, Fe and Co too low in energy beside many of their compounds, so one that has been made can seem unstable, most of all where that element is among its competing phases.", "In our tests r²SCAN made most magnetic metals' net moments too large, a few by over half. A weak moment can be several times too large, and even a large one may not be real."], "caution": "Some of these results are doubtful; see the notes after them.", "structure": {"cell": {"a": 8.249, "b": 4.915, "c": 8.991}, "sites": [["Zr", "4c", 0.194, 0, 0], ["Zr", "4c", 0.3161, 0, 0.3288], ["Cr", "2a", 0, 0, 0.4966], ["Cr", "2b", 0.5, 0, 0.8278], ["Cr", "4d", 0, 0.2459, 0.2465], ["Co", "4c", 0.2545, 0, 0.6612], ["Co", "4e", 0.5, 0.2487, 0.0797]], "relaxed_in": "r²SCAN", "starting_structure": "a calculated one from the Materials Project"}, "values": {"magnetic_order": "ferrimagnetic", "kind_of_order_is_decided_in_this_method": true, "net_moment_μB_per_formula_unit": 2.27, "magnetisation_T": 0.58, "site_moments_μB": {"Zr1": -0.26, "Zr2": -0.31, "Cr1": 2.27, "Cr2": 2.46, "Cr3": [2.13, -2.21], "Co1": 1.51, "Co2": [1.76, 1.73]}, "spin_polarisation_at_fermi_level_percent": -4, "list_of_orders": [{"order": "the ground state's order (spins opposed in all of the Cr3–Cr3 pairs at 2.42 Å, none of the Co1–Cr2 pairs at 2.52 Å, half of the Cr1–Cr3 pairs at 2.55 Å and none of the Co1–Cr1 pairs at 2.57 Å)", "energy_meV_per_magnetic_atom": -26}, {"order": "spins opposed in none of the Cr3–Cr3 pairs at 2.42 Å, none of the Co1–Cr2 pairs at 2.52 Å, all of the Cr1–Cr3 pairs at 2.55 Å and all of the Co1–Cr1 pairs at 2.57 Å", "energy_meV_per_magnetic_atom": -8.7}, {"order": "parallel spins (0.3 to 2.5 μB on Cr)", "energy_meV_per_magnetic_atom": 0}]}, "ground_state": {"method": "r²SCAN", "program": "dft", "energy_above_hull_meV_per_atom": 178}, "notes_on_the_results": {"notes": ["By their coarse meshes of k-points, the list's energies can be several meV off.", "The polarisation is averaged over about 0.1 eV, and is negative since it favours the minority spin.", "Spins are opposed in all of the Cr3–Cr3 pairs at 2.42 Å and in none of the Co2–Co2 pairs at 2.44 Å.", "This is the lowest state found from 90 collinear starts. The list's distances and energies, per Cr or Co atom, are from rougher runs with fewer k-points, on one structure close to the final one. With the two compared states relaxed and with the full k-points, this state lies 16.9 meV per Cr or Co atom below parallel spins. The list leaves out further states, from +6.6 up.", "By our own fit to the orders' energies, the couplings compete. So a non-collinear order, which this search leaves out, is likely to be lower.", "In its magnetic order, a distortion strains the crystal by up to 2.1% and shifts atoms by up to 0.05 Å, which is averaged out in the structure that is given."]}}